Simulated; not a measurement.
{"formula": "Ba3Au4Al4", "space_group": "I-43m", "property": "plasma frequency and Fermi velocity", "method": {"name": "r²SCAN", "program": "The DFT code and BoltzTraP2 26.3.1", "known_error": "In our tests on 28 metals, its plasma frequencies missed the measured ones by 13% in the median and were mostly too high, most of all in the magnets Fe and FeSn, at 1.7 and 2.6 times the measured."}, "notes": ["BoltzTraP2 interpolated the bands from 47 irreducible k-points. The sums over the Fermi surface are at 300 K, without spin–orbit coupling. The plasma frequency is Drude's, unscreened. All electrons are taken to have one mean free path λ, which isn't calculated. Correlations that make electrons heavier are left out."], "caution": "The crystal's structure or ground state is in some doubt; see the notes after the results.", "values": {"plasma_frequency_eV": 2.45, "rms_fermi_velocity_1e5_m_per_s": 2.05, "resistivity_times_mean_free_path_1e-16_ohm_m2": 20.3}, "structure": {"cell": {"a": 8.208}, "sites": [["Ba", "6b", 0, 0.5, 0.5], ["Au", "8c", 0.1876, 0.1876, 0.1876], ["Al", "8c", 0.3698, 0.3698, 0.3698]], "relaxed_in": "r²SCAN", "starting_structure": "a calculated one from the Alexandria database"}, "ground_state": {"method": "r²SCAN", "program": "dft", "energy_above_hull_meV_per_atom": 58, "magnetic_order": "none"}, "notes_on_the_results": {"notes": ["On their own k-mesh, these sums have 1.37 states per eV and atom at the Fermi level.", "The remaining notes are on the crystal's structure and ground state.", "Another structure of this formula, one built by analogy with a form of Ba₃Pt₄Al₄, in space group Cmcm, lies 50 meV per atom below the crystal."]}, "run_times": {"this_property": ["r²SCAN single point with band energies, 2 runs (11 atoms, 6×6×6 k-mesh): 10 s (bands at 20 k-points) and 15 s (bands at 47 k-points) on 4 vCPUs (AMD EPYC).", "r²SCAN single point with band energies (11 atoms, 6×6×6 k-mesh, bands at 320 k-points): 43 s on 16 vCPUs (Intel Xeon).", "BoltzTraP2, band interpolation and Boltzmann transport, 2 runs (11 atoms, 6 bands): 4 s (20 irreducible k-points) and 4 s (47 irreducible k-points) on 4 vCPUs (Intel Xeon).", "Together these used 14 vCPU-minutes."]}}